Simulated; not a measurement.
{"formula": "BaRh2Si2", "space_group": "Fddd", "property": "electric field gradients and quadrupole couplings", "method": {"name": "r²SCAN", "program": "dft", "known_error": "In our tests on 74 crystals, 83 quadrupole couplings of various elements lay typically 10% from the measured ones, and within 25% four times in five, though small ones can be far off."}, "notes": ["The gradients are for atoms at rest. Vzz is the tensor's principal value of largest size. A coupling is the size of eQVzz/h, for the isotope's tabulated quadrupole moment Q (Stone, IAEA, INDC(NDS)-0833, 2021)."], "caution": "Some of these results are doubtful; see the notes after them.", "structure": {"origin_choice": 2, "cell": {"a": 6.633, "b": 10.661, "c": 11.68}, "sites": [["Ba", "8a", 0.125, 0.125, 0.125], ["Rh", "16g", 0.125, 0.125, 0.4989], ["Si", "16f", 0.125, 0.4507, 0.125]], "relaxed_in": "r²SCAN", "starting_structure": "a calculated one from the Alexandria database"}, "values": {"sites": {"Ba": {"Vzz_1e21_V_per_m2": 10.0, "asymmetry": 0.6, "Vzz_axis": "along c", "isotope": "137Ba", "quadrupole_coupling_size_MHz": 57.1, "highest_NQR_line_MHz": 30.2}, "Rh": {"Vzz_1e21_V_per_m2": -3.55, "asymmetry": 0.63}, "Si": {"Vzz_1e21_V_per_m2": 4.42, "asymmetry": 0.51}}}, "ground_state": {"method": "r²SCAN", "program": "dft", "energy_above_hull_meV_per_atom": 57, "magnetic_order": "none"}, "notes_on_the_results": {"notes": ["At Rh and Si, a coarser mesh of k-points may change the gradient by up to a quarter, or by 0.04 × 10²¹ V/m² where it is small.", "The remaining notes are on the crystal's structure and ground state.", "The crystal lies 57 meV per atom above another structure of this formula, one from the Materials Project in space group P2_1/c."]}, "run_times": {"this_property": ["r²SCAN single point with electric field gradients, 2 runs (10 atoms): 22 s (10×10×10 k-mesh) and 25 s (13×13×13 k-mesh) on 16 vCPUs (Intel Xeon)."]}}